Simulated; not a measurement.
{"formula": "TiTa2O6", "space_group": "C2/m", "property": "orbital make-up of the electronic states", "method": {"name": "r²SCAN+U (U = 1.4 eV on Ti), with Löwdin's projections of the states", "program": "our DFT code", "known_error": "In our tests on eleven compounds of Cr to Ni, VASP's U, which acts on other orbitals than our DFT code's, gave the d states 1 to 9 points more of the valence edge, in one made the lowest empty state another band's, and moved the d states' centre up by up to 0.4 eV and the anion's p down by up to 0.6 in the five where those were compared, while another choice of orbitals often changes a share by 10 to 60% of itself."}, "notes": ["Our DFT code projects the states on free atoms' orbitals, made orthogonal by Löwdin's method, and our own script averages over energy, so counts and shares are approximate.", "A shell's centre is the mean energy of the middle 80% of its filled states, over all its element's atoms, and its marks are the means around their 10% and 90% points. Its count includes its share of the bonds, so a formally empty shell has one too.", "What a shell has below the lowest energy that is counted, as in the 2s bands of N, O and F, is left out, so its count can be short.", "Energies are from the Fermi level, and states are counted down to −12 eV. A shell may have gaps between its marks, so its centre is a mean and needn't be a level. Weight in a distant band can pull a mark far out, and the centre too.", "The U lowers the filled states of the shell that it acts on and raises the empty ones, so these figures depend on its size.", "Densities of states are of both spins, and are converged to about 5%, except beside narrow peaks and in dips. Those at the Fermi level are averaged over about 0.1 eV, so beside a steep edge they take in its tail.", "The rest of the states lies in shells that aren't named, such as most elements' outer s, or in no orbital, as between the atoms. Most metals' empty p shells aren't projected on, so their neighbours' counts and shares take in part of that weight.", "These states are calculated without spin–orbit coupling, which would split Ta 5d.", "The remaining notes are on the crystal's structure and ground state.", "r²SCAN+U can choose the wrong magnetic order, or give one to a crystal that really has none.", "A U can give moments to a compound with one d electron that really has none, as it does the metal SrVO₃, and VO₂, whose ions really pair."], "caution": "The crystal's structure or ground state is in some doubt; see the notes after the results.", "values": {"filled_shells": {"Ti 3d": {"electrons_per_atom": 2.2, "centre_eV": -3.43, "lower_mark_eV": -7.9, "upper_mark_eV": -0.5}, "Ta 5d": {"electrons_per_atom": 2.4, "centre_eV": -7.35, "lower_mark_eV": -9.1, "upper_mark_eV": -2.3}, "O 2p": {"electrons_per_atom": 4.9, "centre_eV": -6.48, "lower_mark_eV": -8.7, "upper_mark_eV": -4.8}}, "states_at_the_fermi_level_per_eV_per_atom": 0.25, "mean_states_per_eV_per_atom_in_ranges_from_the_fermi_level": {"−1.5 to 0 eV": 0.11, "−0.3 to 0 eV": 0.17, "0 to 0.3 eV": 0.38, "0 to 1.5 eV": 0.65}, "shares_at_the_fermi_level_percent": {"Ta 5d": 66, "Ti 3d": 23, "O 2p": 9, "the rest": 2}, "states_at_the_fermi_level_per_eV_per_atom_of_its_element": {"Ti 3d": 0.52, "Ta 5d": 0.74, "O 2p": 0.032}}, "structure": {"cell": {"a": 9.129, "b": 6.772, "c": 7.401, "beta": 113.4}, "sites": [["Ti", "2a", 0, 0, 0], ["Ti", "2c", 0, 0, 0.5], ["Ta", "4i", 0.3222, 0, 0.3251], ["Ta", "4i", 0.3318, 0, 0.8304], ["O", "4g", 0, 0.3119, 0], ["O", "4i", 0.1087, 0, 0.3127], ["O", "4i", 0.2473, 0, 0.0387], ["O", "4i", 0.435, 0, 0.6277], ["O", "8j", 0.1747, 0.2019, 0.6776]], "relaxed_in": "r²SCAN+U (U = 1.4 eV on Ti)", "starting_structure": "a calculated one from the Alexandria database"}, "ground_state": {"method": "r²SCAN+U", "program": "our DFT code", "energy_above_hull_meV_per_atom": 32, "magnetic_order": "antiferromagnetic"}, "notes_on_the_results": {"notes": ["Within 1.5 eV of the Fermi level the density of states, per eV and atom and averaged over about 0.1 eV, is highest (0.81) at +1.15 eV. Unaveraged, it is under 0.002, as in a gap or a very light band, from about −1.58 to −1.13 eV.", "The remaining notes are on the crystal's structure and ground state.", "The electrons with a U may settle in several states, and this is the lowest that a search found in this cell.", "The crystal comes out as a metal with its U, which suits insulators: a U favours moments, and an order of charges or orbitals that would open a gap can be missed."]}, "run_times": {"this_property": ["Our DFT code, r²SCAN+U single point with density of states (36 atoms, 168 k-points, 910-point k-mesh for the density of states, spin-polarised): 11 min on 16 vCPUs (AMD EPYC)."]}}